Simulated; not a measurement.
{"reaction": "Ru(EtCp)Me(CO)2 + H2 → Ru(EtCp)H(CO)2 + CH4", "what": "Exchange of Me in dicarbonyl(ethylcyclopentadienyl)(methyl)ruthenium with H2, in the gas", "ligands": {"EtCp": "ethylcyclopentadienyl", "Me": "methyl", "CO": "carbonyl"}, "about": "Each species is calculated as one uncharged molecule in vacuum, in its lowest form found, whatever its form in a real solid, liquid or vapour. Molecules are chosen to fill series, and some have never been made.", "series": ["Exchange of Me in Ru(EtCp)Me(CO)2 with a co-reactant, in the gas"], "method": {"program": "The DFT code, in Gaussian basis sets, with all electrons and scalar relativity (X2C).", "structures": "Shapes, conformers and spins were searched with the learned potential OrbMol-v2. The lowest few of each spin were then relaxed in PBE0-D3(BJ), which also gave the harmonic vibrations. That used x2c-TZVPPall on C and H, and the energies' basis on other atoms.", "energies": "Single points on those structures, each with a search for lower electronic states, in x2c-TZVPPall (quadruple zeta from K on) with added diffuse functions, and with no counterpoise correction. Open shells are unrestricted, and so is a singlet where that lowers it. Each species has the spin that is lowest in ωB97M-V, which is the main method. ωB97M(2) is a double hybrid. Its second-order term can fail badly for a partly filled d shell, above all in the first row.", "CCSD(T)": "On restricted Hartree–Fock orbitals, in x2c-TZVPPall, plus MP2's change on going to x2c-QZVPPall with added diffuse functions. Hf to Hg instead have cc-pwCVTZ-PP and cc-pwCVQZ-PP, with core potentials. The valence is correlated, with any shells just under it, and the rest is frozen. It isn't extrapolated to a complete basis.", "thermal_terms": "An ideal gas at 1 bar, of rigid rotors with PBE0-D3(BJ)'s unscaled harmonic vibrations. The entropy of modes under about 100 cm⁻¹ is damped by Grimme's formula. Only one conformer counts, so entropies and free energies of floppy molecules are rough. All the methods share these terms, and the spin–orbit shift.", "charges_and_bond_orders": "Intrinsic charges and spin populations come from the DFT code's own form of intrinsic atomic orbitals, and bond orders are Wiberg–Mayer indices in similar orbitals.", "spin_orbit_coupling": "Its shift is that of self-consistent two-component PBE0, in a triple-zeta basis with spin–orbit core potentials on heavy atoms. A light degenerate radical has its first-order lowering instead, and a free F, Cl or Br atom has its hydride's shift plus that lowering (an atom's from the DFT code's built-in PBE atom)."}, "check_against_measurements": "This reaction counts as unchecked, as the check had too few cases like it. On 30 measured exchange enthalpies (nearly all the mean, per ligand, of replacing all of a centre's halides, methyls or hydrides with HF or water), ωB97M-V is off by a mean of 5 kJ/mol (11%), and passes the marks that were set beforehand.", "check_of_the_search": "Of 139 random reactions that were searched again, with 2.5 times the effort and other random starts, 0 of 263 species and 2 of 32 saddles came out over 4 kJ/mol lower. The largest fall in a barrier was 41 kJ/mol (13%). The reaction enthalpies moved by a mean of 0.1 kJ/mol (0.04%). That leaves out 1 whose repeat hadn't ended.", "products_less_reactants": {"enthalpy_at_298_K_kJ_per_mol": {"ωB97M-V": -87.1, "PBE0-D3(BJ)": -87.9, "r²SCAN-D4": -83.2, "ωB97M(2)": -81.3, "CCSD(T)": -80.8}, "agreement": "The 5 values agree on its sign. They span 7 kJ/mol, or 8% of ωB97M-V's.", "its_parts_kJ_per_mol": {"ωB97M-V electronic energy": -98.3, "spin–orbit shift": 0.0, "PBE0-D3(BJ) zero-point energy": 14.4, "heating to 298 K": -3.2}, "PBE0-D3(BJ)_entropy_at_298_K_J_per_mol_K": 26, "ωB97M-V_Gibbs_energy_at_1_bar_kJ_per_mol": {"298 K": -95, "500 K": -99, "700 K": -101}, "D3(BJ)_dispersion's_part_of_PBE0's_value_kJ_per_mol": 9.6}, "barrier": {"path": "One step, in the reactant's spin, in which one molecule of the co-reactant binds to the centre, and passes a hydrogen to the leaving ligand's donor atom. No other mechanism was searched, and one may be faster. Oxidative addition followed by reductive elimination, a common path on a centre with d electrons to spare, wasn't searched.", "search": "It's the lowest found in 32 tries with the learned potential OrbMol-v2, refined in PBE0-D3(BJ). Only the potential's own saddle, which lies close by, was followed downhill to both sides.", "check_against_measurements": "This kind of step is unchecked, as the check had no such case. A check on 9 measured activation energies (of β-hydride elimination from alkyls of B, Al and Ga, and of the decay of SiH4, Si2H6 and GeH4) missed its marks, as only 5 gave a saddle in PBE0. With ωB97M-V added for such saddles, 9 of the same cases give one, and ωB97M-V is off by a mean of 10 kJ/mol (6.3%), and most on Si2H6, whose saddle lies under its products. Its changes between like molecules are 83% off, and too few are clear for a verdict.", "from_the_separate_reactants_to_the_saddle_without_tunnelling": {"enthalpy_at_298_K_kJ_per_mol": {"ωB97M-V": 207.9, "PBE0-D3(BJ)": 185.5, "r²SCAN-D4": 180.4, "ωB97M(2)": 213.9, "CCSD(T)": 211.2}, "agreement": "The 5 values agree on its sign. They span 33 kJ/mol, or 16% of ωB97M-V's.", "its_parts_kJ_per_mol": {"ωB97M-V electronic energy": 207.8, "spin–orbit shift": -0.1, "PBE0-D3(BJ) zero-point energy": 5.0, "heating to 298 K": -4.8}, "PBE0-D3(BJ)_entropy_at_298_K_J_per_mol_K": -99, "ωB97M-V_Gibbs_energy_at_1_bar_kJ_per_mol": {"298 K": 237, "500 K": 260, "700 K": 283}, "D3(BJ)_dispersion's_part_of_PBE0's_value_kJ_per_mol": -4.4}, "saddle_in_PBE0-D3(BJ)": {"imaginary_wavenumber_cm⁻¹": 1040, "breaking": [{"bond": "H–H", "length_Å": 1.101, "order": 0.35}, {"bond": "Ru–C", "length_Å": 2.247, "order": 0.48}], "forming": [{"bond": "C–H", "length_Å": 1.503, "order": 0.37}, {"bond": "Ru–H", "length_Å": 1.691, "order": 0.41}], "moving_hydrogen's_intrinsic_charge_e": 0.14, "centre's_intrinsic_charge_e": 0.59, "atoms_Å": "Ru 0.000 0.000 0.000; C -1.446 -3.019 -0.315; C -2.218 -1.982 0.195; C -3.621 -1.635 -0.168; C -4.111 -2.238 -1.473; C -1.436 -1.267 1.174; C -0.163 -1.923 1.251; C -0.178 -2.956 0.290; H -1.716 -3.667 -1.134; H -4.272 -1.961 0.653; H -3.717 -0.546 -0.196; H -4.089 -3.329 -1.438; H -3.490 -1.919 -2.312; H -5.138 -1.934 -1.678; H -1.878 -0.671 1.960; H 0.559 -1.826 2.049; H 0.661 -3.600 0.061; C 2.119 0.591 -0.458; H 2.721 1.280 0.143; H 2.040 1.027 -1.447; H 2.636 -0.365 -0.490; C -0.724 1.613 -0.493; O -1.236 2.597 -0.784; C -0.346 -0.730 -1.750; O -0.501 -1.068 -2.825; H 0.424 0.705 1.477; H 1.256 0.773 0.760"}}, "rates": {"method": "Transition-state theory for this one path, with no tunnelling or recrossing, for a free precursor molecule in 100 Pa of the co-reactant. It's capped where the step or its reverse would outrun the collisions of hard spheres 5 Å across. Oxidative addition followed by reductive elimination, a common path on a centre with d electrons to spare, wasn't searched. It's the forward rate alone, in the high-pressure limit, so a small molecule at a reactor's pressure can be far slower, and a surface far faster. The rates aren't checked against measurements, and an error of 10 kJ/mol changes one 8-fold at 300 °C. The methods share their entropies, whose error can be tenfold too, and isn't in the spread.", "200 °C": {"log10_of_the_rate_per_s": {"ωB97M-V": -18.3, "PBE0-D3(BJ)": -15.9, "r²SCAN-D4": -15.3, "ωB97M(2)": -19.0, "CCSD(T)": -18.7}, "spread_across_methods_in_powers_of_ten": 3.7, "in_ωB97M-V": {"set_by": "the saddle", "ΔH_kJ_per_mol": 206, "log10_of_the_prefactor_of_exp(−ΔH/RT)_per_s": 4.4}}, "300 °C": {"log10_of_the_rate_per_s": {"ωB97M-V": -14.4, "PBE0-D3(BJ)": -12.3, "r²SCAN-D4": -11.9, "ωB97M(2)": -14.9, "CCSD(T)": -14.7}, "spread_across_methods_in_powers_of_ten": 3.0, "in_ωB97M-V": {"set_by": "the saddle", "ΔH_kJ_per_mol": 205, "log10_of_the_prefactor_of_exp(−ΔH/RT)_per_s": 4.3}}, "400 °C": {"log10_of_the_rate_per_s": {"ωB97M-V": -11.6, "PBE0-D3(BJ)": -9.8, "r²SCAN-D4": -9.4, "ωB97M(2)": -12.0, "CCSD(T)": -11.8}, "spread_across_methods_in_powers_of_ten": 2.6, "in_ωB97M-V": {"set_by": "the saddle", "ΔH_kJ_per_mol": 205, "log10_of_the_prefactor_of_exp(−ΔH/RT)_per_s": 4.3}}}, "species": [{"species": "Ru(EtCp)Me(CO)2", "name": "dicarbonyl(ethylcyclopentadienyl)(methyl)ruthenium", "formula": "C10H12O2Ru", "spin": "singlet", "spins_tried": ["singlet", "triplet", "quintet"], "starts_relaxed": {"by the learned potential": 46, "by DFT, until clearly higher": 9}, "in_PBE0-D3(BJ)": {"bonds_to_the_centre": [{"ligand": "EtCp", "count": 1, "binds": "by 5 of its 5 possible donor atoms", "distances_Å": {"Ru–C": [2.248, 2.251, 2.262, 2.274, 2.3]}, "sum_of_those_bonds'_orders": 1.11, "ligand's_intrinsic_charge_e": -0.27}, {"ligand": "Me", "count": 1, "distances_Å": {"Ru–C": 2.134}, "bond_order": 0.7, "relaxed_force_constant_N_per_m": 194, "ligand's_intrinsic_charge_e": -0.24}, {"ligand": "CO", "count": 2, "distances_Å": {"Ru–C": 1.854}, "bond_order": 1.08, "relaxed_force_constant_N_per_m": 346, "ligand's_intrinsic_charge_e": -0.07}], "angles_degrees": {"C–Ru–C": [86, 87, 90], "C–Ru–EtCp": [120, 130]}, "centre's_charge_e": {"intrinsic": 0.65, "Bader": 0.78}, "dipole_moment_D": 3.74, "highest_filled_level_eV": -6.58, "orbital_gap_eV": 5.96, "zero_point_energy_kJ_per_mol": 513.9, "entropy_at_298_K_J_per_mol_K": 490, "strongest_harmonic_infrared_bands_[cm⁻¹,km/mol]": [[596, 44], [2064, 961], [2118, 845], [3045, 58], [3139, 50]], "atoms_Å": "Ru 0.000 0.000 0.000; C -1.284 -1.073 1.539; C -0.136 -1.873 1.328; C 0.861 -2.296 2.355; C 0.741 -1.565 3.679; C -0.129 -2.246 -0.048; C -1.301 -1.710 -0.661; C -2.014 -0.981 0.313; H -1.576 -0.631 2.478; H 0.737 -3.372 2.517; H 1.868 -2.169 1.949; H -0.224 -1.756 4.154; H 0.841 -0.487 3.545; H 1.519 -1.891 4.370; H 0.606 -2.874 -0.525; H -1.587 -1.836 -1.694; H -2.946 -0.458 0.166; C 2.007 0.267 0.676; H 2.014 0.307 1.766; H 2.489 1.169 0.303; H 2.592 -0.592 0.345; C -0.293 1.771 0.466; O -0.483 2.857 0.770; C 0.622 0.540 -1.655; O 1.008 0.861 -2.684"}}, {"species": "H2", "name": "hydrogen", "formula": "H2", "smiles": "[H][H]", "spin": "singlet"}, {"species": "Ru(EtCp)H(CO)2", "name": "dicarbonyl(ethylcyclopentadienyl)hydridoruthenium", "formula": "C9H10O2Ru", "spin": "singlet", "spins_tried": ["singlet", "triplet", "quintet"], "starts_relaxed": {"by the learned potential": 46, "by DFT, until clearly higher": 10}, "in_PBE0-D3(BJ)": {"bonds_to_the_centre": [{"ligand": "EtCp", "count": 1, "binds": "by 5 of its 5 possible donor atoms", "distances_Å": {"Ru–C": [2.245, 2.253, 2.253, 2.272, 2.28]}, "sum_of_those_bonds'_orders": 1.09, "ligand's_intrinsic_charge_e": -0.27}, {"ligand": "H", "count": 1, "distances_Å": {"Ru–H": 1.59}, "bond_order": 0.68, "relaxed_force_constant_N_per_m": 249, "ligand's_intrinsic_charge_e": -0.11}, {"ligand": "CO", "count": 2, "distances_Å": {"Ru–C": 1.855}, "bond_order": 1.09, "relaxed_force_constant_N_per_m": 355, "ligand's_intrinsic_charge_e": -0.08}], "angles_degrees": {"C–Ru–C": [90], "C–Ru–EtCp": [130, 131], "C–Ru–H": [84], "EtCp–Ru–H": [121]}, "centre's_charge_e": {"intrinsic": 0.55, "Bader": 0.7}, "dipole_moment_D": 3.76, "highest_filled_level_eV": -6.65, "orbital_gap_eV": 6.0, "zero_point_energy_kJ_per_mol": 437.2, "entropy_at_298_K_J_per_mol_K": 460, "strongest_harmonic_infrared_bands_[cm⁻¹,km/mol]": [[549, 76], [758, 81], [2069, 966], [2085, 62], [2124, 817]], "atoms_Å": "Ru 0.000 0.000 0.000; C -0.685 1.662 1.345; C 0.722 1.493 1.565; C 1.761 2.550 1.366; C 3.139 2.023 1.011; C 0.910 0.187 2.074; C -0.368 -0.449 2.177; C -1.348 0.473 1.743; H -1.157 2.561 0.980; H 1.820 3.138 2.289; H 1.414 3.239 0.593; H 3.537 1.378 1.798; H 3.107 1.442 0.088; H 3.842 2.845 0.875; H 1.854 -0.256 2.346; H -0.553 -1.446 2.543; H -2.409 0.293 1.694; H -1.291 -0.359 -0.857; C 0.557 0.843 -1.555; O 0.898 1.388 -2.503; C 0.633 -1.626 -0.639; O 1.018 -2.634 -1.019"}}, {"species": "CH4", "name": "methane", "formula": "CH4", "smiles": "C", "spin": "singlet"}], "run_times": ["search over shapes, conformers and spins, with the learned potential OrbMol-v2, 4 runs (2 to 25 atoms): 10 to 263 s each on 4 vCPUs (AMD EPYC).", "PBE0-D3(BJ) relaxations and vibrations, in the DFT code, 2 runs (22 to 25 atoms): 802 to 1,281 s each on 16 vCPUs (AMD EPYC).", "single points in four functionals, with PBE0's charges and bond orders, in the DFT code, 3 runs (22 to 27 atoms): 114 to 191 s each on 16 vCPUs (AMD EPYC).", "PBE0-D3(BJ) relaxations and vibrations, in the DFT code, 2 runs (2 to 5 atoms): 3 to 7 s each on 4 vCPUs (AMD EPYC).", "single points in four functionals, with PBE0's charges and bond orders, in the DFT code, 2 runs (2 to 5 atoms): 10 to 14 s each on 4 vCPUs (AMD EPYC).", "PBE0 single points without and with spin–orbit coupling, in the DFT code, 3 runs (22 to 27 atoms): 23 to 40 s each on 8 vCPUs (AMD EPYC).", "CCSD(T) in a triple-zeta basis, and MP2 in a quadruple-zeta one, in the DFT code, 3 runs (22 to 27 atoms): 38 to 71 s each on one H200.", "PBE0 single points without and with spin–orbit coupling, in the DFT code, 2 runs (2 to 5 atoms): 3 s each on 4 vCPUs (AMD EPYC).", "CCSD(T) in a triple-zeta basis, and MP2 in a quadruple-zeta one, in the DFT code, 2 runs (2 to 5 atoms): 3 to 5 s each on 4 vCPUs (AMD EPYC).", "search for the saddle point, with the learned potential OrbMol-v2 (27 atoms): 812 s on 4 vCPUs (AMD EPYC).", "PBE0-D3(BJ) saddle search and vibrations, in the DFT code (27 atoms): 371 s on 16 vCPUs (AMD EPYC)."]}